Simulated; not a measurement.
{"formula": "V4O3F9", "space_group": "P1", "property": "electric field gradients and quadrupole couplings", "method": {"name": "r²SCAN+U (U = 1 eV on V)", "program": "dft", "known_error": "In our tests on 74 crystals, none a known magnet or with a U, 83 quadrupole couplings lay typically 10% from the measured ones, but small ones can be far off, and in four salts with nearly degenerate d orbitals Fe's Mössbauer splittings were mostly 1.6 to 3 times too large."}, "notes": ["The gradients are for atoms at rest. Vzz is the tensor's principal value of largest size. A coupling is the size of eQVzz/h, for the isotope's tabulated quadrupole moment Q (Stone, IAEA, INDC(NDS)-0833, 2021). A site's number counts its element's sites in the structure's order.", "The gradients are those of the magnetic state, whose order, uneven filling of the orbitals or slight distortion can give a site a gradient or an asymmetry that the structure's symmetry forbids. Where it makes a site's atoms differ, the largest is given. An NQR line leaves out the hyperfine field of that order, which would split it.", "The remaining notes are on the crystal's structure and ground state.", "In our tests on five chlorides and bromides, the gap in r²SCAN with a U was up to 1.5 eV too narrow. We have tested no fluoride, whose gap may be several eV too narrow.", "r²SCAN+U can choose the wrong magnetic order, or give one to a crystal that really has none."], "caution": "Some of these results are doubtful; see the notes after them.", "structure": {"cell": {"a": 5.123, "b": 5.282, "c": 17.053, "alpha": 88.71, "beta": 81.69, "gamma": 61.14}, "sites": [["V", "1a", 0, 0, 0], ["V", "1a", 0.01, 0.5384, 0.495], ["V", "1a", 0.2757, 0.8837, 0.6299], ["V", "1a", 0.3136, 0.3588, 0.1233], ["V", "1a", 0.5011, 0.2707, 0.7432], ["V", "1a", 0.5595, 0.7273, 0.2544], ["V", "1a", 0.77, 0.6521, 0.8756], ["V", "1a", 0.7842, 0.1328, 0.3747], ["O", "1a", 0.3091, 0.6154, 0.6867], ["O", "1a", 0.3539, 0.0924, 0.7056], ["O", "1a", 0.6739, 0.1828, 0.086], ["O", "1a", 0.7313, 0.4636, 0.3116], ["O", "1a", 0.8396, 0.8017, 0.4372], ["O", "1a", 0.8671, 0.8181, 0.9584], ["F", "1a", 0.1808, 0.2259, 0.0412], ["F", "1a", 0.1963, 0.4373, 0.8361], ["F", "1a", 0.2059, 0.9387, 0.336], ["F", "1a", 0.2205, 0.716, 0.5369], ["F", "1a", 0.2396, 0.2009, 0.5596], ["F", "1a", 0.2422, 0.7055, 0.0657], ["F", "1a", 0.3083, 0.0659, 0.1905], ["F", "1a", 0.3434, 0.5531, 0.2136], ["F", "1a", 0.3504, 0.8703, 0.9141], ["F", "1a", 0.3621, 0.3257, 0.4135], ["F", "1a", 0.6904, 0.4716, 0.7881], ["F", "1a", 0.7059, 0.6944, 0.5877], ["F", "1a", 0.7129, 0.9768, 0.2846], ["F", "1a", 0.744, 0.9584, 0.8084], ["F", "1a", 0.7986, 0.341, 0.9388], ["F", "1a", 0.8469, 0.1279, 0.6589], ["F", "1a", 0.8484, 0.2951, 0.4645], ["F", "1a", 0.8621, 0.592, 0.1622]], "relaxed_in": "r²SCAN+U (U = 1 eV on V)", "starting_structure": "a calculated one from the Materials Project"}, "values": {"sites": {"V1": {"Vzz_1e21_V_per_m2": -1.14, "asymmetry": 0.87, "Vzz_axis": "at 65° to its shortest bond (to O)", "isotope": "51V", "quadrupole_coupling_size_MHz": 1.44, "highest_NQR_line_MHz": 0.283}, "V2": {"Vzz_1e21_V_per_m2": -0.71, "asymmetry": 0.87, "Vzz_axis": "at 17° to its shortest bond (to O)", "isotope": "51V", "quadrupole_coupling_size_MHz": 0.892, "highest_NQR_line_MHz": 0.176}, "V3": {"Vzz_1e21_V_per_m2": -1.4, "asymmetry": 0.93, "Vzz_axis": "at 81° to its shortest bond (to O)", "isotope": "51V", "quadrupole_coupling_size_MHz": 1.76, "highest_NQR_line_MHz": 0.343}, "V4": {"Vzz_1e21_V_per_m2": 2.31, "asymmetry": 0.36, "Vzz_axis": "towards a neighbouring O", "isotope": "51V", "quadrupole_coupling_size_MHz": 2.9, "highest_NQR_line_MHz": 0.613}, "V5": {"Vzz_1e21_V_per_m2": 1.41, "asymmetry": 0.48, "Vzz_axis": "at 81° to its shortest bond (to O)", "isotope": "51V", "quadrupole_coupling_size_MHz": 1.77, "highest_NQR_line_MHz": 0.37}, "V6": {"Vzz_1e21_V_per_m2": -0.72, "asymmetry": 0.56, "Vzz_axis": "at 82° to its shortest bond (to O)", "isotope": "51V", "quadrupole_coupling_size_MHz": 0.907, "highest_NQR_line_MHz": 0.188}, "V7": {"Vzz_1e21_V_per_m2": -11.2, "asymmetry": 0.13, "Vzz_axis": "along its bonds to F and O", "isotope": "51V", "quadrupole_coupling_size_MHz": 14.0, "highest_NQR_line_MHz": 3.0}, "V8": {"Vzz_1e21_V_per_m2": -12.6, "asymmetry": 0.08, "Vzz_axis": "towards a neighbouring O", "isotope": "51V", "quadrupole_coupling_size_MHz": 15.8, "highest_NQR_line_MHz": 3.39}, "O1": {"Vzz_1e21_V_per_m2": 1.1, "asymmetry": 0.93, "isotope": "17O", "quadrupole_coupling_size_MHz": 0.684, "highest_NQR_line_MHz": 0.183}, "O2": {"Vzz_1e21_V_per_m2": -1.1, "asymmetry": 0.84, "isotope": "17O", "quadrupole_coupling_size_MHz": 0.678, "highest_NQR_line_MHz": 0.184}, "O3": {"Vzz_1e21_V_per_m2": 1.17, "asymmetry": 0.87, "isotope": "17O", "quadrupole_coupling_size_MHz": 0.726, "highest_NQR_line_MHz": 0.196}, "O4": {"Vzz_1e21_V_per_m2": 0.43, "asymmetry": 0.98, "isotope": "17O", "quadrupole_coupling_size_MHz": 0.265, "highest_NQR_line_MHz": 0.07}, "O5": {"Vzz_1e21_V_per_m2": -0.61, "asymmetry": 0.58, "isotope": "17O", "quadrupole_coupling_size_MHz": 0.376, "highest_NQR_line_MHz": 0.107}, "O6": {"Vzz_1e21_V_per_m2": -0.44, "asymmetry": 0.5, "isotope": "17O", "quadrupole_coupling_size_MHz": 0.27, "highest_NQR_line_MHz": 0.078}, "F1": {"Vzz_1e21_V_per_m2": 10.8, "asymmetry": 0.08}, "F2": {"Vzz_1e21_V_per_m2": 11.0, "asymmetry": 0.12}, "F3": {"Vzz_1e21_V_per_m2": 11.7, "asymmetry": 0.39}, "F4": {"Vzz_1e21_V_per_m2": 11.9, "asymmetry": 0.18}, "F5": {"Vzz_1e21_V_per_m2": 8.81, "asymmetry": 0.09}, "F6": {"Vzz_1e21_V_per_m2": 12.1, "asymmetry": 0.22}, "F7": {"Vzz_1e21_V_per_m2": 10.5, "asymmetry": 0.25}, "F8": {"Vzz_1e21_V_per_m2": 11.8, "asymmetry": 0.25}, "F9": {"Vzz_1e21_V_per_m2": 11.1, "asymmetry": 0.29}, "F10": {"Vzz_1e21_V_per_m2": 11.8, "asymmetry": 0.37}, "F11": {"Vzz_1e21_V_per_m2": 9.8, "asymmetry": 0.08}, "F12": {"Vzz_1e21_V_per_m2": 12.1, "asymmetry": 0.21}, "F13": {"Vzz_1e21_V_per_m2": 10.6, "asymmetry": 0.11}, "F14": {"Vzz_1e21_V_per_m2": 11.0, "asymmetry": 0.29}, "F15": {"Vzz_1e21_V_per_m2": 11.6, "asymmetry": 0.28}, "F16": {"Vzz_1e21_V_per_m2": 12.3, "asymmetry": 0.19}, "F17": {"Vzz_1e21_V_per_m2": 10.7, "asymmetry": 0.18}, "F18": {"Vzz_1e21_V_per_m2": 10.5, "asymmetry": 0.24}}}, "ground_state": {"method": "r²SCAN+U", "program": "dft", "energy_above_hull_meV_per_atom": 3, "magnetic_order": "ferromagnetic", "kind_of_order_is_decided_in_this_method": false}, "notes_on_the_results": {"notes": ["By Löwdin's projections, V4's d orbitals hold 3.05 electrons, and dxy + dx²−y² − (dxz + dyz)/2 − dz² is +0.36, with z along the axis of Vzz; V7's d orbitals hold 3.05 electrons, and dxy + dx²−y² − (dxz + dyz)/2 − dz² is −0.71, with z along the axis of Vzz; V8's d orbitals hold 3.08 electrons, and dxy + dx²−y² − (dxz + dyz)/2 − dz² is −0.77, with z along the axis of Vzz. These counts move charge from anions to cations, so they compare only between sites with like neighbours, and to about 0.03 electron. A positive imbalance makes Vzz more positive, but uneven p orbitals, which aren't counted, often outweigh it.", "Where the asymmetry is near 1, Vzz's sign and axis say little.", "The remaining notes are on the crystal's structure and ground state.", "The magnetic order is undecided, since the lowest states are too close to rank with confidence.", "The electrons with a U may settle in several states, and this is the lowest that a search found in this cell."]}, "run_times": {"this_property": ["r²SCAN+U single point with electric field gradients (32 atoms, 112 k-points, spin-polarised): 5.2 min on 16 vCPUs (Intel Xeon).", "r²SCAN+U single point (32 atoms, 112 k-points, spin-polarised): 7.3 min on 16 vCPUs (Intel Xeon).", "Together these used 3.3 vCPU-hours."]}}